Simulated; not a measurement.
{"fragment": "Ni(PF3)3", "formula": "NiP3F9", "covered_by": "Si*, 20 in the cell, or 13.0 a nm²", "face": "NiSi(111)", "about": "Part of a network of reactions for the thermal atomic layer deposition of NiSi on itself. The slab was cut from the crystal at rev-vdW-DF2's lattice (a = 5.156, b = 3.364, c = 5.600 Å), and is 8.2 Å thick, with its lowest 57% of atoms held and Ni and Si outermost. In rev-vdW-DF2 it had the lowest surface energy, by only 1 to 3%, of 39 endings of 9 low-index faces that aren't polar, each in its smallest cell, at chemical potentials midway between those of the film's equilibria with its two neighbouring solids. In rev-vdW-DF2's tests of this slab with Cl, CO and an adatom, a finer k-mesh than the energies' moved an energy of adsorption by up to 0.01 eV (0.8%), a wider cell (where the site was the same) by 0.009 eV (0.7%), and more held layers by 0.03 eV (2.3%), where the percentages are of those energies' mean size.", "method": "Plane-wave PAW DFT in our DFT code. rev-vdW-DF2 made the structures and vibrations, from starts that learned potentials proposed, and r²SCAN+rVV10, optB88-vdW and RPBE are single points on those structures. optB88-vdW is close kin to rev-vdW-DF2, so their agreement shows little. RPBE has no dispersion, so it binds large fragments too weakly, to the slab and to each other. A star marks what is adsorbed. Energies are electronic, with no zero-point energy unless they say so. PET-MAD ran with D3 dispersion. The slab is Ni56Si64, with its lowest 68 atoms held, in a cell of 1.54 nm² by 27.5 Å, with a dipole correction. Its k-mesh is 2×2 shifted for structures and 3×3 shifted for energies, which are extrapolated from a Gaussian smearing of 0.2 eV. Each energy had a search for lower electronic states. rev-vdW-DF2's also tested for a magnet, and the other methods have spin only where it found one. In a bond or a structure the slab's atoms are marked (s) and the layer's (l), and z is from the slab's highest atom under the layer alone. Atoms count as bonded within 1.22 times the sum of their covalent radii plus 0.1 Å, and hollows of different stacking aren't told apart. Wavenumbers are with the slab held still, so by the reduced mass the stretch of a bond to one of its atoms is too low, by up to about half where that atom is much the lighter. The layer is held still too, so the stretch of a heavy atom's bond to one of its light atoms can be several times too low. The layer serves as the surface. Its atoms stay near their places in the lowest arrangement found in which all touch the slab, and none of the slab's moves by over about 1.8 Å. Each energy is taken against that layer alone. Whatever the equation names is added to the whole layer. Whether such a layer would form, or last at a process's temperature, isn't tested here.", "the_layer_alone_in_rev-vdW-DF2": {"copies_by_their_bonds": {"Si to 2 Si": 5, "Si to 1 Ni and 1 Si": 5, "Si to 1 Ni and 2 Si": 4, "Si to 2 Ni and 1 Si": 3, "Si to 1 Si": 2, "Si to 1 Ni and 3 Si": 1}, "contacts_of_bonding_length_between_copies": {"Si–Si": 28}}, "known_errors": ["Against 9 binding energies of H, O and small molecules on Ru, Rh and Ir, derived from measurements, the mean absolute error was 0.33 eV (29% of the mean size) in rev-vdW-DF2, 0.49 (43%) in r²SCAN+rVV10, 0.33 (29%) in optB88-vdW and 0.29 (25%) in RPBE. In rev-vdW-DF2, all of them were too strong. RPBE's error is mostly that of NH₃ and two alkanes, which it binds too weakly or not at all. In rev-vdW-DF2, 7 differences between them of over 0.2 eV (0.61 on average) were 25% off, and 100% had the right sign. So rev-vdW-DF2 missed our pass mark (0.2 eV and 25%, with differences under 50% off and 85% right in sign). Trends between faces are barely tested. No measured case had a halogen, a precursor or a large ligand, or was on Mo or a compound.", "In all 26 whole reactions that were checked against tabulated enthalpies (of metal halides, carbonyls and RuO₄), all four methods put the way from the gaseous precursor to the film too far uphill, by a mean 1.6 to 1.9 eV a molecule (47% to 57% of the mean size). Their spread doesn't show this error, and how it's shared among the steps is unknown.", "That check is of clean faces. Among spectators only two values were checked, water's binding among O on Ru and CO's barrier to burning among O on Rh (with 0.44 of a layer, against the measured 0.5), and the mean absolute error was 0.18 eV (20% of the mean size) in rev-vdW-DF2, 0.33 (37%) in r²SCAN+rVV10, 0.18 (21%) in optB88-vdW and 0.27 (30%) in RPBE. These are too few for a pass.", "A lower arrangement may exist. A fragment that is no step's reactant has seldom had such a start.", "Of 161 random states and tops on covered faces, a search twice as long from another seed found one lower by over 0.1 eV for 29 (18%), by 1.12 eV at most, and only a higher one for 25. It found one for 1 of the 2 that had none.", "In 14 random cases with no spin in the narrower cells, VASP's r²SCAN+rVV10 gave the saddles' heights over their two ends within 0.008 eV of this program's on average (1.0% of their mean size), and 0.04 eV at worst."], "search": "The learned potential PET-MAD relaxed 112 starts, and then 96 changes to the lowest. Another learned potential relaxed the lowest again, with more starts. DFT relaxed 4 of the proposed structures.", "reaction": "Ni(solid) + 9 HF(g) + 3 PH3(g) → Ni(PF3)3* + 9 H2(g)", "its_energy_eV": {"covered": {"rev-vdW-DF2": -6.81, "r²SCAN+rVV10": -7.47, "optB88-vdW": -7.35, "RPBE": -4.25, "range": "3.22 eV, 50% of their mean size (0.66 eV without RPBE)", "signs": "agree"}, "clean": {"rev-vdW-DF2": -6.97, "r²SCAN+rVV10": -7.7, "optB88-vdW": -7.49, "RPBE": -4.4}}, "rise_from_the_clean_face_eV": {"r²SCAN+rVV10": 0.23, "optB88-vdW": 0.14, "signs": "agree"}, "in_rev-vdW-DF2": {"bonded": "Ni to 2 Si", "bonded_on_the_clean_face": "Ni to 1 Ni and 1 Si", "bonds_to_the_slab_Å": {"Ni1–Si(l)": [2.41, 2.42]}, "own_bonds_Å": {"Ni1–P3": 2.11, "F2–P3": 1.58, "P3–F4": 1.58, "P3–F5": 1.58, "Ni1–P7": 2.12, "F6–P7": 1.58, "P7–F8": 1.58, "P7–F9": 1.58, "Ni1–P11": 2.11, "F10–P11": 1.58, "P11–F12": 1.58, "P11–F13": 1.58}, "bader_charge_e": -0.24, "bader_charges_e": {"Ni1": -0.12, "F2": -0.8, "P3": 2.36, "F4": -0.8, "F5": -0.79, "F6": -0.8, "P7": 2.35, "F8": -0.79, "F9": -0.81, "F10": -0.8, "P11": 2.35, "F12": -0.8, "F13": -0.79}, "work_function_eV": {"the_layer_alone": 4.51, "with_it": 4.65}, "wavenumbers_cm-1": "20 28 37 39 41 46 58 63 69 73 84 111 150 170 175 194 198 207 268 291 294 332 339 342 348 357 358 474 478 487 787 790 807 808 812 823 827 830 853", "structure_Å": "Ni1 0.00 0.00 4.04; F2 -2.59 -1.69 4.86; P3 -1.84 -0.32 5.02; F4 -3.06 0.65 4.76; F5 -1.85 -0.25 6.60; F6 -0.23 3.21 4.54; P7 0.60 1.88 4.81; F8 0.61 1.97 6.39; F9 2.05 2.46 4.56; F10 1.03 -2.98 4.69; P11 1.22 -1.44 4.98; F12 2.79 -1.38 4.88; F13 1.11 -1.53 6.56; Si(l) -1.23 0.06 1.96; Si(l) 1.38 -0.20 2.06"}, "run_times": ["a search for a fragment's layers with the learned potential PET-MAD (148 atoms): 4,664 s on 16 vCPUs (AMD EPYC).", "anneals by molecular dynamics, and relaxations with a learned potential, and not DFT (140 atoms): 184 s on one shared H100.", "relaxations with a learned potential, and not DFT, 2 runs (140 to 153 atoms): 2 to 39 s each on one shared H100.", "rev-vdW-DF2 relaxation of a slab in our DFT code, 8 runs (140 to 153 atoms): 226 to 1,662 s each on 16 vCPUs (AMD EPYC, Intel Xeon).", "rev-vdW-DF2 single point on a slab in our DFT code, with a search for lower electronic states, 4 runs (140 to 153 atoms): 43 to 2,441 s each on 16 vCPUs (AMD EPYC, Intel Xeon).", "a search for a fragment's poses with the learned potential PET-MAD (153 atoms): 2,035 s on 16 vCPUs (Intel Xeon).", "r²SCAN+rVV10 single point on a slab in our DFT code, with a search for lower electronic states, 2 runs (140 to 153 atoms): 298 to 435 s each on 16 vCPUs (AMD EPYC, Intel Xeon).", "optB88-vdW single point on a slab in our DFT code, with a search for lower electronic states, 2 runs (140 to 153 atoms): 142 to 383 s each on 16 vCPUs (Intel Xeon).", "RPBE single point on a slab in our DFT code, with a search for lower electronic states, 2 runs (140 to 153 atoms): 78 to 116 s each on 16 vCPUs (AMD EPYC).", "rev-vdW-DF2 force constants of an adsorbate by finite differences in our DFT code, 3 runs (153 atoms): 588 to 3,442 s each on 16 vCPUs (AMD EPYC, Intel Xeon)."]}